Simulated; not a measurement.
{"formula": "ZnTa2O6", "space_group": "P4_2/mnm", "property": "the electronic and static permittivities, Born charges and optical vibrations at Γ", "method": {"name": "the dielectric response, starting from the crystal as relaxed in BLYP", "program": "our DFT code", "run_in": "BLYP", "as_run": ["Our DFT code calculated the response to a field and the vibrations at Γ by perturbation theory in BLYP, for the relaxed crystal. The k-mesh may be coarse for the vibrations. It wasn't refined further, since a small error in their forces would change the static permittivity by under 4%."], "by_quantity": ["birefringence: BLYP, of the electrons alone, at long wavelengths; in size", "refractive index: BLYP, of the electrons alone, at long wavelengths"], "in_general": "Perturbation theory gives the electronic permittivity and, except in most magnets, the Born charges. Where it can't take the ground state's functional, another stands in. Harmonic vibrations give the ions' part. Against measurements, r²SCAN's electronic permittivity was typically 5% off (HSE06's 2%), at worst 31% high or 66% low, and the top frequency 3%. Across 120 crystals, r²SCAN's static permittivity was typically 4% off below 20, and 21% above. Our DFT code gives the electrons' response and force constants. A repeat uses VASP. Our own scripts take slopes where runs give only forces or Berry phases, impose symmetry and sum rules, find the modes, and apply Gonze and Lee's formulas.", "caveats": ["This is the trirutile form. The usual form is orthorhombic, so a measurement may be of that."]}, "notes": ["Our DFT code calculated the response to a field and the vibrations at Γ by perturbation theory in BLYP, for the relaxed crystal. The k-mesh may be coarse for the vibrations. It wasn't refined further, since a small error in their forces would change the static permittivity by under 4%."], "caution": "Some of these results are doubtful; see the notes after them.", "values": {"electronic_permittivity": 5.52, "static_permittivity": 52.2, "refractive_index": 2.35, "birefringence": 0.084, "lowest_optical_vibration_at_Γ_in_cm⁻¹": 12, "highest_vibration_at_Γ_without_the_longitudinal_shift_in_cm⁻¹": 835, "highest_vibration_at_Γ_with_the_longitudinal_shift_in_cm⁻¹": 835}, "structure": {"cell": {"a": 4.838, "c": 9.336}, "sites": [["Zn", "2a", 0, 0, 0], ["Ta", "4e", 0, 0, 0.3314], ["O", "4f", 0.3135, 0.3135, 0], ["O", "8j", 0.2946, 0.2946, 0.3209]], "relaxed_in": "BLYP", "starting_structure": "a calculated one from the Materials Cloud three-dimensional crystals database, as copied in the data set Massive Atomic Diversity"}, "notes_on_the_results": {"notes": ["Electronic permittivity ε∞, with the ions held: 5.39 in the plane of a and b and 5.79 along c, with a mean of 5.52. Well below the gap and above the vibrations, the mean gives a refractive index of 2.350, and the birefringence is 0.084, with the higher index for a field along c.", "Born charges in e, as means over directions: Zn +2.72 (principal values +2.31, +2.90 and +2.96), Ta +7.38 (principal values +6.26, +7.87 and +8.00), O1 −2.73 (principal values −4.14, −2.80 and −1.24), O2 −3.01 (principal values −5.56, −2.11 and −1.34).", "Static permittivity, with the ions free and the cell held: 54.1 in the plane of a and b and 48.3 along c, with a mean of 52.2. Of the 46.6 that the ions add to the mean, 18.7 comes from the vibration at 192 cm⁻¹ (kinetic energy 63% O and 33% Ta), 8.32 from that at 241 cm⁻¹ (60% O, 29% Ta and 11% Zn) and 7.19 from that at 126 cm⁻¹ (84% Zn and 10% O). The lowest vibration that adds 0.1 or more is at 76 cm⁻¹ (83% Zn and 15% Ta), and adds 3.34. The polar vibrations' mean frequency, weighted by what each adds and taken over inverse squares, is 157 cm⁻¹.", "Optical vibrations at Γ, without the longitudinal shift, run from 12 to 835 cm⁻¹, and number 51. The lowest one's kinetic energy is 100% Ta, and the highest one's 98% O. With the field that a long polar wave brings, the polar vibrations reach 827 cm⁻¹ at most, so the highest frequency is still the 835 of one that isn't polar.", "The lowest frequency is too near zero to tell whether the crystal would distort, since for such a vibration a real one under 20 cm⁻¹ can't be told from an imaginary one."], "on_the_method": {"caveats": ["The lowest frequency is too near zero to tell whether the crystal would distort, since for such a vibration a real one under 20 cm⁻¹ can't be told from an imaginary one."]}}, "run_times": {"this_calculation": ["Our DFT code, BLYP DFPT Γ-point phonons, permittivity and Born charges with their ground state (18 atoms, 64 k-points, 64-point k-mesh for the density and further k-points of its own for the field's response): 24 s on 16 vCPUs (AMD EPYC)."]}}